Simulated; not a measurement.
{"material": "amorphous Si₈₄Ti₁₆ oxide", "nominal_atomic_percent": {"O": 66.67, "Si": 28.0, "Ti": 5.33}, "how_its_cells_were_made": "The learned potential PET-MAD-S 1.6 cooled 6 melts of about 100 atoms (starting temperature 4100 to 4500 K) at 90 to 98 K/ps, with its pressure corrected to DFT's, to 45% of their starting temperature, and then to 300 K in a few ps. VASP, in r²SCAN+rVV10 without spin, then relaxed each glass's atoms and volume at 0 K. Springs kept the hot anions from pairing. So fast a quench leaves more disorder than a real glass has, and the composition may really crystallise or unmix.", "cell": "Number 5 of 6. One cell's values scatter about the glass's.", "atoms_in_the_cell": {"O": 68, "Si": 28, "Ti": 6}, "structure": {"method": "A learned potential's quench, last relaxed in r²SCAN+rVV10 by our DFT code.", "cubic_cell_side_angstrom": 11.424, "positions_angstrom": {"O": [[10.94, 4.87, 5.56], [3.97, 3.42, 7.87], [3.94, 3.66, 3.55], [11.08, 8.32, 8.45], [7.0, 7.69, 10.3], [3.23, 7.2, 10.91], [1.05, 7.57, 3.83], [2.78, 0.86, 0.53], [1.7, 4.92, 4.09], [5.15, 9.23, 4.92], [1.39, 4.08, 7.37], [9.3, 9.51, 6.22], [0.38, 11.31, 1.11], [6.94, 0.07, 4.77], [8.38, 5.0, 10.1], [8.89, 10.03, 3.68], [1.1, 0.22, 10.04], [11.15, 3.12, 3.79], [2.69, 10.05, 3.58], [5.58, 9.51, 8.99], [5.77, 6.56, 5.77], [9.94, 7.74, 4.37], [5.46, 0.24, 7.07], [5.04, 5.89, 8.12], [1.33, 8.86, 0.15], [4.55, 0.61, 9.94], [1.45, 5.06, 11.19], [5.32, 7.17, 3.37], [10.04, 10.17, 10.73], [0.82, 0.53, 4.61], [2.82, 10.57, 8.35], [3.65, 4.84, 9.98], [2.02, 1.65, 8.03], [7.05, 9.06, 1.11], [10.86, 5.76, 3.01], [10.59, 6.76, 10.49], [0.6, 9.03, 5.9], [8.33, 6.68, 0.93], [0.28, 11.08, 7.65], [10.24, 1.92, 6.62], [9.34, 1.1, 4.17], [5.25, 0.04, 1.01], [3.29, 1.19, 3.7], [1.72, 3.74, 1.9], [9.24, 0.51, 8.68], [3.6, 8.29, 1.72], [1.54, 6.57, 9.16], [3.14, 10.91, 5.72], [5.66, 6.76, 0.9], [10.82, 5.69, 8.05], [7.46, 8.15, 4.73], [3.65, 9.89, 11.08], [2.81, 2.63, 5.72], [7.73, 0.39, 2.24], [8.68, 3.04, 8.52], [10.76, 8.37, 1.92], [0.68, 2.39, 0.0], [3.47, 5.73, 2.12], [7.46, 5.18, 7.51], [6.15, 3.83, 9.3], [3.01, 8.13, 5.46], [7.7, 11.38, 10.8], [7.62, 1.6, 6.72], [6.98, 7.73, 7.69], [1.27, 6.53, 6.39], [5.38, 2.11, 5.2], [8.25, 9.59, 8.94], [10.6, 4.38, 0.69]], "Si": [[6.33, 1.0, 5.95], [2.54, 2.96, 7.27], [2.93, 8.59, 0.26], [2.35, 0.05, 4.36], [2.48, 5.91, 10.3], [0.73, 3.89, 0.61], [7.67, 4.25, 8.84], [3.57, 9.53, 4.91], [11.36, 6.85, 9.06], [1.22, 0.87, 0.09], [6.33, 6.32, 7.25], [0.4, 5.25, 6.85], [7.02, 7.54, 0.49], [1.56, 0.16, 8.49], [8.96, 1.74, 7.62], [8.86, 10.81, 9.8], [8.88, 8.86, 4.79], [1.45, 7.75, 5.38], [6.94, 8.64, 9.0], [5.91, 7.79, 4.72], [0.08, 4.67, 4.05], [10.99, 7.39, 3.19], [2.73, 4.52, 2.9], [3.92, 2.4, 4.56], [4.5, 6.97, 2.02], [8.19, 0.06, 3.74], [4.04, 0.02, 11.37], [4.72, 4.47, 8.84]], "Ti": [[10.89, 9.54, 7.15], [10.83, 1.7, 4.88], [4.59, 10.94, 8.49], [11.22, 9.64, 0.64], [9.47, 5.64, 11.36], [6.94, 10.88, 0.93]]}}, "density": {"method": "The volume that VASP's r²SCAN+rVV10 gave after the learned potential's quench.", "known_error": "It was 4% from the measured density (root mean square) in 45 oxide glasses and dense films.", "g_per_cm3": 2.41}, "thermal_conductivity": {"method": "Calculated by the harmonic theory of Allen and Feldman, in r²SCAN+rVV10 without spin, by our plane-wave PAW DFT code. That relaxed the cell's atoms again at its volume, to 0.003 eV/Å, and found its force constants by perturbation theory, at 500 eV and Γ. They were interpolated to 4×4×4 wavevectors, with the long-ranged forces of the Born charges. A mode's diffusivity sums its couplings to the others by the heat flux, and we gave that sum's delta function a Gaussian's standard deviation of 1.4 meV, which is four spacings of the lower half of the modes. The modes have Bose–Einstein statistics, and the structure is frozen at every temperature. Anharmonicity, the long free paths of sound waves, any electrons' heat and a film's interfaces are left out.", "known_error": "It usually reads low, and it failed its check on films. For about 55 bulk oxide glasses at room temperature, it gave a median 0.8 of the measured value, and 0.65 to 1.1 for eight in ten. About a quarter of those were measured as diffusivities, which we multiplied by our own heat capacities. For 19 oxide and nitride films the median was 0.8 too, but that range was 0.5 to 1.6, and it predicted the changes between one laboratory's films no better than assuming none. In–Zn and In–Ga–Zn oxides read 0.45 to 0.75, and no oxide of Hf or Zr could be checked. Other temperatures are nearly unchecked, and the cold values can be much lower still, as Si₃N₄'s was at 100 K.", "at_300_k_w_per_m_k": 0.963, "along_x_y_and_z_at_300_k_w_per_m_k": [1.02, 1.05, 0.812], "by_temperature_w_per_m_k": {"100 K": 0.51, "150 K": 0.69, "200 K": 0.811, "250 K": 0.898, "300 K": 0.963, "400 K": 1.05, "500 K": 1.11, "600 K": 1.15}}, "dielectric_response": {"method": "Perturbation theory in r²SCAN+rVV10 by our DFT code, on a shifted 2×2×2 mesh, with the ions' part from the harmonic modes at Γ. One soft mode can dominate that part in a cell.", "known_error": "These weren't themselves checked against measurements. In 356 oxide cells both constants were a median 2% above those of a method in VASP, whose static constant erred by about 25% against measured oxides. That one was 1.6 to 1.8 times too high for five of nine films with much La or Zr, and only 0.4 to 0.6 of the four highest measured constants, those of Nb₂O₅, SrTa₂O₆, LaLuO₃ and a bismuth borate.", "electronic_dielectric_constant": 2.46, "static_dielectric_constant": 4.67, "mean_born_charges_e": {"O": -1.74, "Si": 3.43, "Ti": 3.74}}, "run_times": ["r²SCAN+rVV10 relaxation, perturbation theory with a field and Allen–Feldman sums in our DFT code (102 atoms): 322 s on 16 vCPUs (AMD EPYC)."]}